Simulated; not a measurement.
{"formula": "PdZn5", "space_group": "Pmmn", "property": "plasma frequency and Fermi velocity", "method": {"name": "r²SCAN", "program": "The DFT code and BoltzTraP2 26.3.1", "known_error": "In our tests on 28 metals, its plasma frequencies missed the measured ones by 13% in the median and were mostly too high, most of all in the magnets Fe and FeSn, at 1.7 and 2.6 times the measured."}, "notes": ["BoltzTraP2 interpolated the bands from 1404 irreducible k-points. The sums over the Fermi surface are at 300 K, without spin–orbit coupling. The plasma frequency is Drude's, unscreened. All electrons are taken to have one mean free path λ, which isn't calculated. Correlations that make electrons heavier are left out."], "caution": "The crystal's structure or ground state is in some doubt; see the notes after the results.", "values": {"plasma_frequency_eV": 8.0, "rms_fermi_velocity_1e5_m_per_s": 12.2, "resistivity_times_mean_free_path_1e-16_ohm_m2": 9.65, "lowest_plasma_frequency_eV": 7.53, "highest_plasma_frequency_eV": 8.48, "resistivity_times_mean_free_path_along_best_axis_1e-16_ohm_m2": 8.87, "resistivity_times_mean_free_path_along_worst_axis_1e-16_ohm_m2": 10.9}, "structure": {"origin_choice": 2, "cell": {"a": 3.733, "b": 8.224, "c": 5.436}, "sites": [["Pd", "2a", 0.25, 0.25, 0.1298], ["Zn", "2a", 0.25, 0.25, 0.6317], ["Zn", "4e", 0.25, 0.5824, 0.6247], ["Zn", "4e", 0.25, 0.5837, 0.1223]], "relaxed_in": "r²SCAN", "starting_structure": "a calculated one from the Alexandria database"}, "ground_state": {"method": "r²SCAN", "program": "dft", "energy_above_hull_meV_per_atom": 48, "magnetic_order": "none"}, "notes_on_the_results": {"notes": ["The plasma frequency is 8.48 eV along a, 7.96 along c and 7.53 along b, with a root mean square of 8.00. On their own k-mesh, these sums have 0.23 states per eV and atom at the Fermi level.", "The resistivity times λ is 8.87 × 10⁻¹⁶ Ω m² along a, 9.38 along c and 10.9 along b, with a harmonic mean of 9.65.", "The remaining notes are on the crystal's structure and ground state.", "The crystal's relaxation began in space group P2_1/m with 12 atoms in the primitive cell, and ended within 0.03 Å of the higher symmetry of space group Pmmn.", "Another structure of this formula, one from Alexandria in space group P-62m, lies 25 meV per atom below the crystal."]}, "run_times": {"this_property": ["r²SCAN single point with band energies, 7 runs (12 atoms, 288 k-points): from 16 s (bands at 320 k-points) to 75 s (bands at 1,404 k-points) on 16 vCPUs (Intel Xeon), summing to 3.9 min.", "BoltzTraP2, band interpolation and Boltzmann transport, 4 runs (12 atoms): from 13 s (6 bands, 90 irreducible k-points) to 30 s (8 bands, 1,404 irreducible k-points) on 4 vCPUs (AMD EPYC), summing to 79 s.", "Together these used 67 vCPU-minutes."]}}